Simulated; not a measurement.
{"formula": "Li4Y3NpSe8", "space_group": "R-3m", "property": "Bader charges", "method": {"name": "r²SCAN, with Bader's analysis of the density", "program": "our DFT code", "known_error": "In our tests on over 100 crystals, our DFT code's and VASP's mean charges of an element differed by 0.01 e in the median, and by about 0.3 e at most, in perchlorates, where our DFT code's match a calculation with all the electrons."}, "notes": ["A Bader charge is not an oxidation state: in a salt it's usually smaller, and in an alloy it also counts how the atoms share the space.", "Our own script averages the atoms' charges, and gives any maximum of the density on a bond between two like atoms of a non-metal or metalloid to those atoms.", "The values leave out spin–orbit coupling.", "The remaining notes are on the crystal's structure and ground state.", "A partly filled 5f shell has several states in r²SCAN, and a calculation can end in one that is up to 0.1 eV per atom above the lowest, with another gap and another ranking of the magnetic orders.", "The ground state's moments on neptunium are the spins alone, without the orbital moments that spin–orbit coupling brings. The real moments on neptunium, and their order, may be quite different, or they may vanish.", "r²SCAN puts the filled 5f levels of neptunium too high and the empty ones too low, so the real gap may be much wider than r²SCAN's.", "With spin–orbit coupling a gap in r²SCAN is usually too narrow, so it needn't be nearer the real one than the gap without.", "r²SCAN can choose the wrong magnetic order, or give one to a crystal that really has none."], "caution": "The crystal's structure or ground state is in some doubt; see the notes after the results.", "values": {"mean_charges_e": {"Li": 0.91, "Y": 1.96, "Np": 1.78, "Se": -1.41}, "mean_basin_volumes_Å3": {"Li": 4.1, "Y": 15.0, "Np": 21.4, "Se": 36.8}}, "structure": {"cell": {"a": 8.195, "c": 19.463}, "sites": [["Li", "3a", 0, 0, 0], ["Li", "9e", 0.5, 0, 0], ["Y", "9d", 0.5, 0, 0.5], ["Np", "3b", 0, 0, 0.5], ["Se", "6c", 0, 0, 0.2504], ["Se", "18h", 0.1635, 0.8365, 0.0822]], "relaxed_in": "r²SCAN", "starting_structure": "a calculated one from the Alexandria database"}, "ground_state": {"method": "r²SCAN", "program": "our DFT code", "energy_above_hull_meV_per_atom": 6, "magnetic_order": "antiferromagnetic"}, "notes_on_the_results": {"notes": ["The remaining notes are on the crystal's structure and ground state.", "The ground state's band edges weren't searched for again with spin–orbit coupling, so its gap with that may be too wide."]}, "run_times": {"this_property": ["Our DFT code, r²SCAN single point with Bader charges (32 atoms, 64 k-points, spin-polarised): 9.6 min on 32 vCPUs (Intel Xeon)."]}}